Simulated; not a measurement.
{"formula": "SnGeO3", "space_group": "R-3", "property": "infrared spectrum", "method": {"name": "r²SCAN, from the harmonic vibrations at Γ and the Born charges", "program": "dft", "known_error": "In our tests of r²SCAN on 200 measured infrared and Raman lines of 41 crystals, half of the frequencies were within 1.6% and nine in ten within 7%, soft ones worst, but no intensity was compared with a measurement."}, "notes": ["By symmetry, the optical modes are 15Ag + 15Eg, seen in Raman spectra alone; and 14Au + 14Eu, seen in infrared spectra alone.", "Only a few kinds of bond are examined in naming a mode's motion, so it may also stretch others.", "The lines are at their harmonic, transverse frequencies. Stability away from Γ wasn't calculated. Intensities are areas, averaged over directions and for a mole of the formula as it's written. A relative one has the largest as 100, and is null where symmetry forbids the line. Brackets give the direction of the field that is absorbed. Only the main shares of the kinetic energy are given.", "The values leave out spin–orbit coupling.", "The remaining notes are on the crystal's structure and ground state.", "The gap in r²SCAN is typically 20 to 30% too narrow, by our tests."], "caution": "The crystal's structure or ground state is in some doubt; see the notes after the results.", "structure": {"cell": {"a": 15.534, "c": 7.192}, "sites": [["Sn", "18f", 0.0308, 0.2475, 0.4791], ["Ge", "18f", 0.0372, 0.2202, 0.9798], ["O", "18f", 0.0056, 0.7443, 0.215], ["O", "18f", 0.0161, 0.4462, 0.8039], ["O", "18f", 0.0621, 0.8794, 0.9003]], "relaxed_in": "r²SCAN", "starting_structure": "a calculated one from the Alexandria database"}, "values": {"infrared_active_lines": 28, "strongest_line_cm-1": 730, "its_intensity_km_per_mol": 725, "total_intensity_km_per_mol": 3642, "highest_polar_longitudinal_frequency_cm-1": 882, "lines": [{"frequency_cm-1": 33, "symmetry": "Eg", "relative_intensity": null, "raman_active": true, "kinetic_energy": "O 54%, Sn 38%"}, {"frequency_cm-1": 39, "symmetry": "Ag", "relative_intensity": null, "raman_active": true, "kinetic_energy": "Sn 84%"}, {"frequency_cm-1": 56, "symmetry": "Au (∥ c)", "relative_intensity": 9, "raman_active": false, "kinetic_energy": "Sn 77%"}, {"frequency_cm-1": 57, "symmetry": "Eu (⊥ c)", "relative_intensity": 6, "raman_active": false, "kinetic_energy": "Sn 66%, O 25%"}, {"frequency_cm-1": 69, "symmetry": "Ag", "relative_intensity": null, "raman_active": true, "kinetic_energy": "Sn 71%, Ge 19%"}, {"frequency_cm-1": 74, "symmetry": "Eg", "relative_intensity": null, "raman_active": true, "kinetic_energy": "Sn 47%, Ge 27%, O 26%"}, {"frequency_cm-1": 92, "symmetry": "Eg", "relative_intensity": null, "raman_active": true, "kinetic_energy": "Sn 75%, O 21%"}, {"frequency_cm-1": 92, "symmetry": "Eu (⊥ c)", "relative_intensity": 4, "raman_active": false, "kinetic_energy": "Sn 80%"}, {"frequency_cm-1": 97, "symmetry": "Ag", "relative_intensity": null, "raman_active": true, "kinetic_energy": "Ge 53%, O 34%", "motion": "turns Ge₆O₁₈ groups"}, {"frequency_cm-1": 102, "symmetry": "Au (∥ c)", "relative_intensity": 1, "raman_active": false, "kinetic_energy": "O 77%", "motion": "bends Ge₆O₁₈ groups"}, {"frequency_cm-1": 111, "symmetry": "Eg", "relative_intensity": null, "raman_active": true, "kinetic_energy": "Sn 42%, Ge 34%, O 25%"}, {"frequency_cm-1": 117, "symmetry": "Ag", "relative_intensity": null, "raman_active": true, "kinetic_energy": "Sn 48%, O 40%"}, {"frequency_cm-1": 122, "symmetry": "Au (∥ c)", "relative_intensity": 4, "raman_active": false, "kinetic_energy": "Sn 45%, O 33%, Ge 22%"}, {"frequency_cm-1": 138, "symmetry": "Au (∥ c)", "relative_intensity": 11, "raman_active": false, "kinetic_energy": "Sn 67%, O 21%"}, {"frequency_cm-1": 141, "symmetry": "Eg", "relative_intensity": null, "raman_active": true, "kinetic_energy": "Sn 56%, O 33%"}, {"frequency_cm-1": 141, "symmetry": "Eu (⊥ c)", "relative_intensity": 1, "raman_active": false, "kinetic_energy": "Sn 40%, Ge 37%, O 23%", "motion": "bends Ge₆O₁₈ groups"}, {"frequency_cm-1": 143, "symmetry": "Ag", "relative_intensity": null, "raman_active": true, "kinetic_energy": "Ge 37%, Sn 32%, O 31%", "motion": "bends Ge₆O₁₈ groups"}, {"frequency_cm-1": 165, "symmetry": "Eu (⊥ c)", "relative_intensity": 7, "raman_active": false, "kinetic_energy": "O 41%, Sn 32%, Ge 27%"}, {"frequency_cm-1": 168, "symmetry": "Au (∥ c)", "relative_intensity": 6, "raman_active": false, "kinetic_energy": "O 55%, Ge 29%, Sn 17%", "motion": "bends Ge₆O₁₈ groups"}, {"frequency_cm-1": 191, "symmetry": "Eu (⊥ c)", "relative_intensity": 4, "raman_active": false, "kinetic_energy": "O 67%, Ge 25%", "motion": "bends Ge₆O₁₈ groups"}, {"frequency_cm-1": 198, "symmetry": "Eg", "relative_intensity": null, "raman_active": true, "kinetic_energy": "O 57%, Ge 33%", "motion": "bends Ge₆O₁₈ groups"}, {"frequency_cm-1": 200, "symmetry": "Ag", "relative_intensity": null, "raman_active": true, "kinetic_energy": "Sn 38%, Ge 33%, O 29%", "motion": "bends Ge₆O₁₈ groups"}, {"frequency_cm-1": 207, "symmetry": "Eg", "relative_intensity": null, "raman_active": true, "kinetic_energy": "O 60%, Ge 27%", "motion": "bends Ge₆O₁₈ groups"}, {"frequency_cm-1": 222, "symmetry": "Eu (⊥ c)", "relative_intensity": 7, "raman_active": false, "kinetic_energy": "O 54%, Ge 36%", "motion": "bends Ge₆O₁₈ groups"}, {"frequency_cm-1": 225, "symmetry": "Ag", "relative_intensity": null, "raman_active": true, "kinetic_energy": "O 78%, Ge 20%", "motion": "bends Ge₆O₁₈ groups"}, {"frequency_cm-1": 252, "symmetry": "Au (∥ c)", "relative_intensity": 4, "raman_active": false, "kinetic_energy": "O 84%", "motion": "bends Ge₆O₁₈ groups"}, {"frequency_cm-1": 263, "symmetry": "Ag", "relative_intensity": null, "raman_active": true, "kinetic_energy": "O 69%, Ge 23%", "motion": "bends Ge₆O₁₈ groups"}, {"frequency_cm-1": 263, "symmetry": "Au (∥ c)", "relative_intensity": 0, "raman_active": false, "kinetic_energy": "Ge 42%, O 33%, Sn 25%", "motion": "bends Ge₆O₁₈ groups"}, {"frequency_cm-1": 276, "symmetry": "Eg", "relative_intensity": null, "raman_active": true, "kinetic_energy": "O 49%, Ge 46%", "motion": "bends Ge₆O₁₈ groups"}, {"frequency_cm-1": 278, "symmetry": "Eu (⊥ c)", "relative_intensity": 56, "raman_active": false, "kinetic_energy": "O 81%, Ge 18%", "motion": "bends Ge₆O₁₈ groups"}, {"frequency_cm-1": 301, "symmetry": "Eu (⊥ c)", "relative_intensity": 5, "raman_active": false, "kinetic_energy": "O 68%, Ge 26%", "motion": "bends Ge₆O₁₈ groups"}, {"frequency_cm-1": 313, "symmetry": "Au (∥ c)", "relative_intensity": 4, "raman_active": false, "kinetic_energy": "O 81%, Ge 18%", "motion": "bends Ge₆O₁₈ groups"}, {"frequency_cm-1": 318, "symmetry": "Ag", "relative_intensity": null, "raman_active": true, "kinetic_energy": "O 85%", "motion": "bends Ge₆O₁₈ groups"}, {"frequency_cm-1": 325, "symmetry": "Eg", "relative_intensity": null, "raman_active": true, "kinetic_energy": "O 80%, Ge 15%", "motion": "bends Ge₆O₁₈ groups"}, {"frequency_cm-1": 353, "symmetry": "Au (∥ c)", "relative_intensity": 19, "raman_active": false, "kinetic_energy": "O 65%, Ge 32%", "motion": "bends Ge₆O₁₈ groups"}, {"frequency_cm-1": 359, "symmetry": "Ag", "relative_intensity": null, "raman_active": true, "kinetic_energy": "O 81%, Ge 17%", "motion": "bends Ge₆O₁₈ groups"}, {"frequency_cm-1": 368, "symmetry": "Eg", "relative_intensity": null, "raman_active": true, "kinetic_energy": "O 76%, Ge 20%", "motion": "bends Ge₆O₁₈ groups"}, {"frequency_cm-1": 378, "symmetry": "Eu (⊥ c)", "relative_intensity": 12, "raman_active": false, "kinetic_energy": "O 80%, Ge 18%", "motion": "bends Ge₆O₁₈ groups"}, {"frequency_cm-1": 410, "symmetry": "Ag", "relative_intensity": null, "raman_active": true, "kinetic_energy": "O 98%", "motion": "bends Ge₆O₁₈ groups"}, {"frequency_cm-1": 425, "symmetry": "Eu (⊥ c)", "relative_intensity": 37, "raman_active": false, "kinetic_energy": "O 89%", "motion": "bends Ge₆O₁₈ groups"}, {"frequency_cm-1": 440, "symmetry": "Au (∥ c)", "relative_intensity": 4, "raman_active": false, "kinetic_energy": "O 87%", "motion": "bends Ge₆O₁₈ groups"}, {"frequency_cm-1": 442, "symmetry": "Eg", "relative_intensity": null, "raman_active": true, "kinetic_energy": "O 86%", "motion": "bends Ge₆O₁₈ groups"}, {"frequency_cm-1": 498, "symmetry": "Ag", "relative_intensity": null, "raman_active": true, "kinetic_energy": "O 75%, Ge 24%", "motion": "stretches Ge–O symmetrically"}, {"frequency_cm-1": 510, "symmetry": "Eu (⊥ c)", "relative_intensity": 4, "raman_active": false, "kinetic_energy": "O 77%, Ge 23%", "motion": "stretches Ge–O symmetrically"}, {"frequency_cm-1": 530, "symmetry": "Eg", "relative_intensity": null, "raman_active": true, "kinetic_energy": "O 66%, Ge 33%", "motion": "stretches Ge–O"}, {"frequency_cm-1": 543, "symmetry": "Au (∥ c)", "relative_intensity": 39, "raman_active": false, "kinetic_energy": "O 62%, Ge 37%", "motion": "stretches Ge–O"}, {"frequency_cm-1": 709, "symmetry": "Au (∥ c)", "relative_intensity": 66, "raman_active": false, "kinetic_energy": "O 83%, Ge 17%", "motion": "stretches Ge–O antisymmetrically"}, {"frequency_cm-1": 711, "symmetry": "Ag", "relative_intensity": null, "raman_active": true, "kinetic_energy": "O 82%, Ge 18%", "motion": "stretches Ge–O antisymmetrically"}, {"frequency_cm-1": 718, "symmetry": "Eg", "relative_intensity": null, "raman_active": true, "kinetic_energy": "O 88%", "motion": "stretches Ge–O"}, {"frequency_cm-1": 730, "symmetry": "Eu (⊥ c)", "relative_intensity": 100, "raman_active": false, "kinetic_energy": "O 86%", "motion": "stretches Ge–O"}, {"frequency_cm-1": 744, "symmetry": "Au (∥ c)", "relative_intensity": 0, "raman_active": false, "kinetic_energy": "O 89%", "motion": "stretches Ge–O symmetrically"}, {"frequency_cm-1": 751, "symmetry": "Eg", "relative_intensity": null, "raman_active": true, "kinetic_energy": "O 85%", "motion": "stretches Ge–O"}, {"frequency_cm-1": 770, "symmetry": "Eu (⊥ c)", "relative_intensity": 62, "raman_active": false, "kinetic_energy": "O 86%", "motion": "stretches Ge–O"}, {"frequency_cm-1": 797, "symmetry": "Ag", "relative_intensity": null, "raman_active": true, "kinetic_energy": "O 90%", "motion": "stretches Ge–O antisymmetrically"}, {"frequency_cm-1": 808, "symmetry": "Ag", "relative_intensity": null, "raman_active": true, "kinetic_energy": "O 90%", "motion": "stretches Ge–O symmetrically"}, {"frequency_cm-1": 847, "symmetry": "Eu (⊥ c)", "relative_intensity": 31, "raman_active": false, "kinetic_energy": "O 92%", "motion": "stretches Ge–O antisymmetrically"}, {"frequency_cm-1": 875, "symmetry": "Eg", "relative_intensity": null, "raman_active": true, "kinetic_energy": "O 95%", "motion": "stretches Ge–O"}, {"frequency_cm-1": 882, "symmetry": "Au (∥ c)", "relative_intensity": 0, "raman_active": false, "kinetic_energy": "O 96%", "motion": "stretches Ge–O"}]}, "ground_state": {"method": "r²SCAN", "program": "dft", "energy_above_hull_meV_per_atom": 62, "magnetic_order": "none"}, "notes_on_the_results": {"notes": ["The Born charges, as means over directions and each element's atoms, are 2.90 for Sn, 3.55 for Ge and −2.15 for O. A line's dipole needn't follow from the mean Born charges, since their principal values run from 2.27 to 3.65 for Sn and from −3.53 to −1.03 for O.", "The remaining notes are on the crystal's structure and ground state.", "Another structure of this formula, one from OQMD in space group R-3 too but with its atoms arranged differently, lies 61 meV per atom below the crystal."]}, "run_times": {"this_property": ["r²SCAN DFPT Γ-point phonons, permittivity and Born charges with their ground state (30 atoms, 32 k-points, further k-points of its own for the field's response): 1.8 min on 16 vCPUs (AMD EPYC)."]}}